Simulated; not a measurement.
{"formula": "Ca5N2S2", "space_group": "C2/m", "property": "refractive index and optical absorption", "method": {"name": "r²SCAN by independent particles, moved to HSE06's gap, without excitons, local fields, phonons or spin–orbit coupling", "program": "dft", "known_error": "In our tests on 54 crystals with direct gaps over 1.2 eV, it missed the refractive index measured below the gap by 3% on average, while Abbe numbers were about a quarter too high, and absorption near the edge was often only half the measured."}, "notes": ["The onsets share the error of HSE06's gap. In our tests on 150 semiconductors to which it gave 1 to 4 eV, HSE06 missed the measured gap by 0.3 eV on average, and was up to about 1 eV too narrow in ionic ones.", "The remaining notes are on the crystal's structure and ground state.", "The gap in r²SCAN is typically 20 to 30% too narrow, by our tests."], "values": {"refractive_index_at_long_wavelengths": 2.23, "electronic_permittivity": 4.95, "refractive_index_at_589_nm": 2.39, "refractive_index_at_589_nm_by_polarisation": {"nearly perpendicular to the bc plane": 2.34, "along b": 2.4, "at 6° from c": 2.42}, "birefringence_at_long_wavelengths": 0.067, "birefringence_at_589_nm": 0.081, "abbe_number": null, "onset_of_direct_absorption_at_1_per_μm_eV": 2.7, "onset_above_band_gap_eV": 0.28, "onset_of_direct_absorption_at_10_per_μm_eV": 3.26, "direct_absorption_at_589_nm_per_μm": 0, "efficiency_of_an_ideal_solar_cell_0.5_μm_thick_by_direct_absorption_percent": 10.1}, "structure": {"cell": {"a": 13.064, "b": 4.607, "c": 7.53, "beta": 124.93}, "sites": [["Ca", "2a", 0, 0, 0], ["Ca", "4i", 0.1191, 0, 0.7338], ["Ca", "4i", 0.3518, 0, 0.6208], ["N", "4i", 0.1126, 0, 0.4173], ["S", "4i", 0.3768, 0, 0.0327]], "relaxed_in": "r²SCAN", "starting_structure": "a calculated one from the Alexandria database"}, "ground_state": {"method": "r²SCAN", "program": "dft", "energy_above_hull_meV_per_atom": 63, "magnetic_order": "none"}, "notes_on_the_results": {"notes": ["Every transition is moved up by 0.50 eV, which makes the least direct gap 2.42 eV, as in HSE06. That is also its band gap.", "The transition across r²SCAN's least direct gap, at Γ, is weak: its Kane energy 2|p|²/m is 0.75 eV, as a mean over polarisations. The first transition at that point whose mean Kane energy is 1 eV or more lies 0.57 eV higher.", "Some polarisation reaches 1 per μm at 2.45 eV, and at 2.96 eV all of them do, a spread of 0.51 eV. The first polarisation lies at 47° from a and the last at 13° from c, 90° apart.", "Up to 9 eV, the mean ε₂, smoothed by 0.1 eV, has peaks of 4.6 at 4.2 eV, 5.7 at 6.1 eV and 5.6 at 7.9 eV.", "The mean index rises by 0.1716 from 656 to 486 nm, for an Abbe number of 8.1, which doesn't count, since the crystal absorbs at or near those wavelengths.", "Sunlight (AM1.5G) offers 7.2 mA/cm² above the band gap of 2.42 eV, of which a film 500 nm thick on a mirror, with no reflection at its front, absorbs 5.2. With only the radiative loss of a perfect absorber with that gap, a film's efficiency would be 10.1%."]}, "run_times": {"this_property": ["HSE06 single point with band energies (9 atoms, 45 k-points, bands at 5 k-points): 12 s on 16 vCPUs (AMD EPYC).", "r²SCAN single point with independent-particle optics (9 atoms, 96 k-points, 48-point k-mesh for the optics, 97 bands, k·p interpolation between the k-points): 61 s on 4 vCPUs (AMD EPYC).", "r²SCAN single point with independent-particle optics (9 atoms, 96 k-points, 1 k-point for the optics, 41 empty bands): 12 s on 4 vCPUs (AMD EPYC).", "Together these used 8.1 vCPU-minutes."]}}